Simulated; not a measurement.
{"property": "core-level binding energies and their shifts (XPS)", "surface": "hydroxylated bixbyite In₂O₃(111), with 3.4 bridging OH per nm²", "species": "What this step leaves on the surface.", "step": "Co-reactant's ligand exchange, on hydroxylated bixbyite In₂O₃(111), with 3.4 bridging OH per nm²: first InMe₃ binds at O–H and loses Me as CH₄; and in this step H₂O replaces the grafted group's Me with OH, releasing CH₄", "equation": "O–InMe₂* + H₂O → O–InMe(OH)* + CH₄", "notation": "A star marks what is bound to the surface. The atoms before a grafted atom count the surface's hydrogens that its ligands have taken, and it may be bonded to more. Me is methyl.", "molecules": ["InMe₃, trimethylindium (TMIn)", "H₂O, water", "CH₄, methane"], "structure_from": "r²SCAN+rVV10 in our DFT code relaxed it, after a search with a learned potential. Nothing here shows that the step occurs, and the product may have lower forms.", "series": ["Core levels after a step on several surfaces: first InMe₃ binds at X–H and loses Me as CH₄; and in this step H₂O replaces the grafted group's Me with OH, releasing CH₄, changing the surface", "Core levels after a step on hydroxylated bixbyite In₂O₃(111), with 3.4 bridging OH per nm²: first InL₃ binds at O–H and loses L as HL; and in this step H₂O replaces the grafted group's L with OH, releasing HL, changing the ligand L", "Core levels after a step on hydroxylated bixbyite In₂O₃(111), with 3.4 bridging OH per nm²: first a precursor of In binds at O–H and loses Me as CH₄; and in this step H₂O replaces the grafted group's Me with OH, releasing CH₄, changing the rest of the precursor", "Core levels after a step on hydroxylated bixbyite In₂O₃(111), with 3.4 bridging OH per nm²: H₂O replaces one Me of grafted InMe₃, changing the number of ligands lost to the surface before"], "slab": "The slab was cut from the bulk crystal, with 3 trilayers, of which the lowest is held. Water was split on it, at places that were sought with the learned potential PET-MAD and ranked in r²SCAN+rVV10. Its back has the same ending, which is held too. Here its cell has 79 O, 49 In, 15 H and C in all, on 1.78 nm², which makes 0.56 of the added species per nm².", "definition": "A binding energy is the energy that takes one electron out of that atom's core shell, with the other electrons relaxed and the nuclei held, as in the main line of an X-ray photoelectron spectrum (XPS). It counts from the clean face's vacuum level, with the substrate's own lines held where they are on the clean face, as spectra are aligned in practice. A measured spectrum counts from the sample's Fermi level, and so lies several eV lower, so it's the distances between the lines here, the substrate's included, that compare with one. A shift is this line less the other, so that a positive one is a higher binding energy. Its initial-state part is the change in the depth of the shell's Kohn–Sham level without a hole, and its final-state part is the rest, which is negative where the hole is better screened. Satellites, multiplets and vibrations are left out.", "method": "Plane-wave PAW DFT in VASP 6.6.1, in r²SCAN, HSE06 and PBEsol, all on that one structure, with a cutoff of 450 eV, real-space projectors, Gaussian smearing of 0.05 eV, the Γ point, and the Coulomb kernel cut off across the vacuum. The PAW files are O, In_d, H and C. Each energy is the difference of two self-consistent total energies, with and without the hole (ΔSCF). The hole is spherical and has no spin, and the rest of the core is frozen. The runs have no spin. The electron leaves the slab. Our own classical correction turns the thin slab, with a hole in every cell, into a thick solid with one hole. It treats the hole as a charge in a layered dielectric (after Komsa and Pasquarello, Phys. Rev. Lett. 110, 095505, 2013), whose permittivity is the slab's own answer to a field in r²SCAN. With a hole the bands' fillings are held, with few or no empty bands, so VASP's warnings of too few bands and of their order are expected. The energy is minimised until a step gains under 3 meV, or for at most 16 steps (twice, if those still gain over 30), in PBEsol from the ground state's orbitals, and then in each other functional from the last one's. That aims at the state which grows out of the ground state, though where the hole pulls an empty level down, electrons can drift into it. Charges are Bader's, from critic2, and count the hole's own. They're only a rough guide to a shift, since a hole makes its atom's basin swell, and the border between two atoms of one element moves easily. So a species' gain of Bader electrons overstates what the hole draws from the slab, most of all where its atom is bonded to the surface. A bond here is a distance within about 0.4 Å of the sum of two covalent radii.", "scale": "The calculation gives only differences, so each functional is made to match one measured line of each element, which no shift depends on: In 3d5/2 at 443.9 eV from the Fermi level in indium (as given by the X-Ray Data Booklet), with HSE06 made to match r²SCAN on InMe3 gas instead; O 1s at 539.9 eV in H2O gas (as given by Ozaki et al., 2016); C 1s at 290.84 eV in CH4 gas (as given by Wang and Chong, 2025). ", "known_errors": "Our lab check was on OH, water and small molecules on oxides, half of them on TiO₂. r²SCAN missed 14 measured shifts between two lines of one element in one sample by 0.30 eV on average, or 11% of their mean size (HSE06 by 0.31 eV and PBEsol by 0.29 eV), and by 1.1 at most, and had the right sign in 14 of the 14 of 0.2 eV or more. It missed 4 distances between lines of unlike elements by 0.34 eV on average, or 0.16% (HSE06 by 0.26 eV and PBEsol by 0.53 eV), and by 0.5 at most. That met our own marks. It had no case like this one, with such a species on this sort of substrate, so these values' errors may be larger. The scale of In is set in a metallic crystal, and carries over to other materials less well. On such scales r²SCAN's binding energies of gases were off from measurements by -0.1 to +0.1 eV for Sn, -1.2 to -0.3 eV for Ti, -1.1 to -0.3 eV for Cr, +0.3 to +0.4 eV for Fe and +0.2 to +0.9 eV for Co (at most 0.3%), and no other element was tested. A distance between such a line and another element's has that error too, and shifts between like compounds should be surer. On the molecules by which we chose the PAW files, r²SCAN's shifts differed on average from those of all-electron PySCF, whose whole core relaxes, by 0.04 eV for In (2%; 3 molecules; 0.08 eV in the final-state part alone), 0.03 eV for O (2%; 8 molecules; 0.05 eV in the final-state part alone) and 0.05 eV for C (1%; 10 molecules; 0.03 eV in the final-state part alone). In tests on a few insulators and semiconductors, a line moved by 0.03 eV on average and 0.16 at most with the holes twice as far apart, at the same coverage (21 holes, in PBEsol); by 0.03 eV on average and 0.10 at most with a thicker slab (9 holes, in PBEsol); by 0.01 eV on average and 0.08 at most with a finer k-mesh (15 holes, in PBEsol); by 0.03 eV on average and 0.13 at most with a cutoff of 600 eV and exact projectors (9 holes, in r²SCAN). Between our thin slabs of one compound, the distance of the substrate's own lines from each other varies by up to about 0.4 eV (0.7 in SrTiO₃). No shift of a surface species from a free molecule was checked against measurements, and such a one also has the error of the face's vacuum level. The lines are for this coverage, and include the field of the species in the other cells. In three PBEsol tests outside metals, a quarter of the coverage moved a line by 0.14 to 0.37 eV, or 14 to 27% of the species' change to the vacuum level. A line also depends on its structure: bonds 0.02 Å shorter moved one molecule's Hf 4f by 0.22 eV.", "substrate": {"about": "Its own lines are of a hole on one atom near the clean slab's middle, which is only 4 Å under its outermost atoms, moved by their initial-state shifts to the mean of that element's atoms there.", "binding_energy_eV": {"In 3d5/2": {"r²SCAN": 448.24, "HSE06": 448.26, "PBEsol": 448.19}, "O 1s": {"r²SCAN": 533.87, "HSE06": 533.83, "PBEsol": 534.06}}, "standard_deviation_of_those_atoms'_levels_in_r²SCAN_eV": {"In": 0.26, "O": 0.22}, "electronic_permittivity_in_the_slab's_middle_in_r²SCAN": 4.3, "change_of_the_vacuum_level_from_the_clean_face's_in_r²SCAN_eV": 0.12}, "lines": [{"line": "In 3d5/2", "atom": "In1", "which_is": "In in CH4InO, bonded to O and C, and to 2 O of the surface", "atoms_like_it_with_itself": 1, "bond_lengths_ang": {"O": [2.07], "C": [2.14], "surface O": [2.07, 2.15]}, "height_over_the_clean_face's_outermost_heavy_atom_ang": 1.6, "binding_energy_eV": {"r²SCAN": 449.24, "HSE06": 449.28, "PBEsol": 449.21}, "shifts": [{"from": "the substrate's own line", "eV": {"r²SCAN": 1.0, "HSE06": 1.03, "PBEsol": 1.02}, "initial-state_part_in_r²SCAN_eV": 0.56, "final-state_part_in_r²SCAN_eV": 0.44}, {"from": "free InMe3's In bonded to 3 C", "eV": {"r²SCAN": -1.25, "HSE06": -1.21, "PBEsol": -1.29}, "initial-state_part_in_r²SCAN_eV": -0.31, "final-state_part_in_r²SCAN_eV": -0.94}], "in_r²SCAN": {"bader_charge_without_and_with_the_hole_e": [1.6, 2.03], "species'_gain_of_bader_electrons_with_the_hole": 0.29, "correction_for_the_hole's_images_already_included_eV": 2.07}}, {"line": "O 1s", "atom": "O2", "which_is": "O in CH4InO, bonded to H and In", "atoms_like_it_with_itself": 1, "bond_lengths_ang": {"H": [0.96], "In": [2.07]}, "hydrogen_bonds": ["accepted from O, 1.73 Å from the H"], "height_over_the_clean_face's_outermost_heavy_atom_ang": 1.9, "binding_energy_eV": {"r²SCAN": 535.84, "HSE06": 535.79, "PBEsol": 535.9}, "shifts": [{"from": "the substrate's own line", "eV": {"r²SCAN": 1.97, "HSE06": 1.97, "PBEsol": 1.84}, "initial-state_part_in_r²SCAN_eV": 0.36, "final-state_part_in_r²SCAN_eV": 1.61}, {"from": "free H2O's O bonded to 2 H", "eV": {"r²SCAN": -4.06, "HSE06": -4.11, "PBEsol": -4.01}, "initial-state_part_in_r²SCAN_eV": -1.01, "final-state_part_in_r²SCAN_eV": -3.05}], "in_r²SCAN": {"bader_charge_without_and_with_the_hole_e": [-1.31, -0.79], "species'_gain_of_bader_electrons_with_the_hole": 0.19, "correction_for_the_hole's_images_already_included_eV": 2.12}}, {"line": "C 1s", "atom": "C3", "which_is": "C in CH4InO, bonded to 3 H and In", "atoms_like_it_with_itself": 1, "bond_lengths_ang": {"H": [1.09, 1.09, 1.09], "In": [2.14]}, "height_over_the_clean_face's_outermost_heavy_atom_ang": 2.9, "binding_energy_eV": {"r²SCAN": 288.72, "HSE06": 288.78, "PBEsol": 288.81}, "shifts": [{"from": "free InMe3's C bonded to 3 H and In", "eV": {"r²SCAN": -0.63, "HSE06": -0.61, "PBEsol": -0.66}, "initial-state_part_in_r²SCAN_eV": 0.29, "final-state_part_in_r²SCAN_eV": -0.92}], "in_r²SCAN": {"bader_charge_without_and_with_the_hole_e": [-0.36, -1.19], "species'_gain_of_bader_electrons_with_the_hole": 0.2, "correction_for_the_hole's_images_already_included_eV": 2.21}}, {"line": "O 1s", "atom": "O4", "which_is": "surface O bonded to H and In, and to In of the species", "atoms_like_it_with_itself": 1, "bond_lengths_ang": {"H": [0.97], "In": [2.2], "species In": [2.15]}, "height_over_the_clean_face's_outermost_heavy_atom_ang": 0.8, "binding_energy_eV": {"r²SCAN": 535.83, "HSE06": 535.82, "PBEsol": 535.84}, "shifts": [{"from": "the substrate's own line", "eV": {"r²SCAN": 1.96, "HSE06": 1.99, "PBEsol": 1.79}, "initial-state_part_in_r²SCAN_eV": 0.71, "final-state_part_in_r²SCAN_eV": 1.25}], "in_r²SCAN": {"bader_charge_without_and_with_the_hole_e": [-1.27, -0.8], "correction_for_the_hole's_images_already_included_eV": 1.97}}, {"line": "In 3d5/2", "atom": "In5", "which_is": "surface In bonded to 5 O", "atoms_like_it_with_itself": 1, "bond_lengths_ang": {"O": [2.09, 2.12, 2.13, 2.17, 2.28]}, "height_over_the_clean_face's_outermost_heavy_atom_ang": -1.5, "binding_energy_eV": {"r²SCAN": 448.75, "HSE06": 448.81, "PBEsol": 448.67}, "shifts": [{"from": "the substrate's own line", "eV": {"r²SCAN": 0.51, "HSE06": 0.55, "PBEsol": 0.49}, "initial-state_part_in_r²SCAN_eV": 0.46, "final-state_part_in_r²SCAN_eV": 0.05}], "in_r²SCAN": {"bader_charge_without_and_with_the_hole_e": [1.88, 2.28], "correction_for_the_hole's_images_already_included_eV": 1.71}}, {"line": "O 1s", "atom": "O6", "which_is": "surface O bonded to 3 In, and to In of the species", "atoms_like_it_with_itself": 1, "bond_lengths_ang": {"In": [2.17, 2.21, 2.33], "species In": [2.07]}, "height_over_the_clean_face's_outermost_heavy_atom_ang": -0.4, "binding_energy_eV": {"r²SCAN": 534.23, "HSE06": 534.19, "PBEsol": 534.42}, "shifts": [{"from": "the substrate's own line", "eV": {"r²SCAN": 0.36, "HSE06": 0.36, "PBEsol": 0.36}, "initial-state_part_in_r²SCAN_eV": 0.2, "final-state_part_in_r²SCAN_eV": 0.16}], "in_r²SCAN": {"bader_charge_without_and_with_the_hole_e": [-1.28, -0.81], "correction_for_the_hole's_images_already_included_eV": 1.85}}], "agreement_of_the_functionals": {"shifts_whose_sign_they_agree_on": 8, "shifts_whose_sign_they_disagree_on": 0, "their_mean_span": "0.08 eV, or 6% of the shifts' mean size"}, "clean_face's_top_atoms'_binding_energies_in_r²SCAN_eV": ["O bonded to H and 2 In, 0.0 Å deep: 535.39", "In bonded to 6 O, 1.2 Å deep: 448.66", "O bonded to H and 3 In, 0.3 Å deep: 536.43", "O bonded to 3 In, 0.8 Å deep: 533.67", "In bonded to 5 O, 1.3 Å deep: 448.44", "O bonded to 4 In, 2.2 Å deep: 533.57", "O bonded to 4 In, 1.9 Å deep: 534.00", "In bonded to 5 O, 1.7 Å deep: 448.78"], "structure": {"about": "In Å, with z along the outward normal. The atoms with lines are numbered, and the rest of the species and the slab's nearest atoms follow.", "cell_ang": [[14.324, 0.0, 0.0], [-7.162, 12.405, 0.0], [0.0, 0.0, 24.0]], "atoms": ["In1 0.00 0.00 0.00", "O2 1.28 1.59 0.29", "C3 -0.23 -1.70 1.27", "O4 -1.82 0.87 -0.75", "In5 -5.18 1.00 -3.07", "O6 0.45 -0.14 -2.02", "H -1.24 -1.71 1.69", "H -0.08 -2.59 0.66", "H 0.50 -1.68 2.08", "H 1.42 1.87 1.20", "H -1.90 1.80 -0.49", "H 1.82 2.61 -1.00", "O -6.99 0.13 -2.49", "O -3.23 1.65 -3.62", "O -5.43 0.98 -5.19", "In 2.03 0.89 -3.08", "O -5.29 3.06 -2.39", "In -1.32 1.11 -2.87", "In 0.26 -2.03 -3.15", "O -4.76 -1.22 -3.36", "O 2.03 2.86 -1.94", "O 2.13 -1.03 -4.02", "O -1.58 -0.81 -3.80", "O 0.37 1.88 -4.02", "O -1.40 3.25 -2.34", "H 3.71 0.11 -0.95", "O 3.73 -0.07 -1.89", "In -6.92 -1.80 -3.31", "In -3.52 2.10 -5.74", "O 1.79 -3.19 -2.23", "In -3.35 3.88 -2.80", "In -4.86 -1.00 -5.84", "O -1.34 -3.32 -2.50"]}, "run_times": ["the ground state of a slab in VASP, in PBEsol and then r²SCAN and then HSE06, with its answer to a field (144 atoms): 8,534 s on 16 vCPUs (AMD EPYC).", "a core hole of a slab in VASP, in PBEsol and then r²SCAN and then HSE06, 6 runs (144 atoms): 1,989 to 4,677 s each on 16 vCPUs (AMD EPYC, Intel Xeon)."]}